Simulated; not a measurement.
{"reaction": "PH2(NH2) → PH2 + NH2", "what": "Loss of NH2 from aminophosphine as a radical, in the gas", "ligands": {"NH2": "amido"}, "about": "Each species is calculated as one uncharged molecule in vacuum, in its lowest form found, whatever its form in a real solid, liquid or vapour. Molecules are chosen to fill series, and some have never been made.", "series": ["Loss of NH2 from MH2(NH2) as a radical, in the gas", "Loss of X from PH2X as a radical, in the gas", "Loss of NH2 from P(NH2)Z2 as a radical, in the gas"], "method": {"program": "The DFT code, in Gaussian basis sets, with all electrons and scalar relativity (X2C).", "structures": "Shapes, conformers and spins were searched with the learned potential OrbMol-v2. The lowest few of each spin were then relaxed in PBE0-D3(BJ), which also gave the harmonic vibrations. That used x2c-TZVPPall on C and H, and the energies' basis on other atoms.", "energies": "Single points on those structures, each with a search for lower electronic states, in x2c-TZVPPall (quadruple zeta from K on) with added diffuse functions, and with no counterpoise correction. Open shells are unrestricted, and so is a singlet where that lowers it. Each species has the spin that is lowest in ωB97M-V, which is the main method. ωB97M(2) is a double hybrid.", "CCSD(T)": "On restricted Hartree–Fock orbitals, in x2c-TZVPPall, plus MP2's change on going to x2c-QZVPPall with added diffuse functions. Hf to Hg instead have cc-pwCVTZ-PP and cc-pwCVQZ-PP, with core potentials. The valence is correlated, with any shells just under it, and the rest is frozen. It isn't extrapolated to a complete basis.", "thermal_terms": "An ideal gas at 1 bar, of rigid rotors with PBE0-D3(BJ)'s unscaled harmonic vibrations. The entropy of modes under about 100 cm⁻¹ is damped by Grimme's formula. Only one conformer counts, so entropies and free energies of floppy molecules are rough. All the methods share these terms, and the spin–orbit shift.", "charges_and_bond_orders": "Intrinsic charges and spin populations come from the DFT code's own form of intrinsic atomic orbitals, and bond orders are Wiberg–Mayer indices in similar orbitals.", "spin_orbit_coupling": "Only degenerate radicals' first-order lowering is counted, from their PBE0 orbitals, or for a free atom from the DFT code's built-in PBE atom."}, "check_against_measurements": "This reaction counts as unchecked, as the check had too few cases like it. On 36 measured main-group bond enthalpies (nearly all to H, halogens or alkyls, and none of them to Ga or In), ωB97M-V is off by a mean of 10 kJ/mol (3.1%), and passes the marks that were set beforehand.", "check_of_the_search": "Of 139 random reactions that were searched again, with 2.5 times the effort and other random starts, 0 of 263 species and 2 of 32 saddles came out over 4 kJ/mol lower. The largest fall in a barrier was 41 kJ/mol (13%). The reaction enthalpies moved by a mean of 0.1 kJ/mol (0.04%). That leaves out 1 whose repeat hadn't ended.", "products_less_reactants": {"enthalpy_at_298_K_kJ_per_mol": {"ωB97M-V": 324.8, "PBE0-D3(BJ)": 311.4, "r²SCAN-D4": 294.8, "ωB97M(2)": 324.4, "CCSD(T)": 311.6}, "agreement": "The 5 values agree on its sign. They span 30 kJ/mol, or 9% of ωB97M-V's.", "its_parts_kJ_per_mol": {"ωB97M-V electronic energy": 346.5, "spin–orbit shift": 0.0, "PBE0-D3(BJ) zero-point energy": -29.4, "heating to 298 K": 7.8}, "PBE0-D3(BJ)_entropy_at_298_K_J_per_mol_K": 148, "ωB97M-V_Gibbs_energy_at_1_bar_kJ_per_mol": {"298 K": 281, "500 K": 250, "700 K": 220}, "D3(BJ)_dispersion's_part_of_PBE0's_value_kJ_per_mol": 3.9}, "the_broken_bond_in_PBE0-D3(BJ)": {"ligand": "NH2", "distances_Å": {"P–N": 1.703}, "bond_order": 0.98, "relaxed_force_constant_N_per_m": 339, "ligand's_intrinsic_charge_e": -0.28, "ligand's_Bader_charge_e": -0.69, "electronic_energy_to_part_the_unrelaxed_fragments_kJ_per_mol": 337, "their_relaxation_afterwards_kJ_per_mol": {"the rest": 0, "the ligand": -5}}, "ceilings_on_the_rate": {"method": "A rough ceiling, as no path was searched: the equilibrium constant, times the rate at which the two products would rejoin if every collision of hard spheres 5 Å across did so, and at most kT/h. A barrier to rejoining, a change of spin or the need to line up makes the real rate lower, perhaps by powers of ten. It's the forward rate alone, in the high-pressure limit, so a small molecule at a reactor's pressure can be far slower, and a surface far faster. The rates aren't checked against measurements, and an error of 10 kJ/mol changes one 8-fold at 300 °C. The methods share their entropies, whose error can be tenfold too, and isn't in the spread.", "200 °C": {"log10_of_the_rate_per_s": {"ωB97M-V": -18.0, "PBE0-D3(BJ)": -16.5, "r²SCAN-D4": -14.7, "ωB97M(2)": -18.0, "CCSD(T)": -16.6}, "spread_across_methods_in_powers_of_ten": 3.3, "in_ωB97M-V": {"set_by": "the products' parting", "ΔH_kJ_per_mol": 326, "log10_of_the_prefactor_of_exp(−ΔH/RT)_per_s": 18.0}}, "300 °C": {"log10_of_the_rate_per_s": {"ωB97M-V": -11.8, "PBE0-D3(BJ)": -10.6, "r²SCAN-D4": -9.1, "ωB97M(2)": -11.8, "CCSD(T)": -10.6}, "spread_across_methods_in_powers_of_ten": 2.7, "in_ωB97M-V": {"set_by": "the products' parting", "ΔH_kJ_per_mol": 326, "log10_of_the_prefactor_of_exp(−ΔH/RT)_per_s": 17.9}}, "400 °C": {"log10_of_the_rate_per_s": {"ωB97M-V": -7.4, "PBE0-D3(BJ)": -6.4, "r²SCAN-D4": -5.1, "ωB97M(2)": -7.4, "CCSD(T)": -6.4}, "spread_across_methods_in_powers_of_ten": 2.3, "in_ωB97M-V": {"set_by": "the products' parting", "ΔH_kJ_per_mol": 325, "log10_of_the_prefactor_of_exp(−ΔH/RT)_per_s": 17.8}}}, "species": [{"species": "PH2(NH2)", "name": "aminophosphine", "formula": "H4NP", "spin": "singlet", "starts_relaxed": {"by the learned potential": 24, "by DFT, until clearly higher": 3}, "in_PBE0-D3(BJ)": {"bonds_to_the_centre": [{"ligand": "H", "count": 1, "distances_Å": {"P–H": 1.429}, "bond_order": 0.94, "relaxed_force_constant_N_per_m": 306, "ligand's_intrinsic_charge_e": -0.05}, {"ligand": "H", "count": 1, "distances_Å": {"P–H": 1.419}, "bond_order": 0.96, "relaxed_force_constant_N_per_m": 326, "ligand's_intrinsic_charge_e": -0.02}, {"ligand": "NH2", "count": 1, "distances_Å": {"P–N": 1.703}, "bond_order": 0.98, "relaxed_force_constant_N_per_m": 339, "ligand's_intrinsic_charge_e": -0.28}], "angles_degrees": {"H–P–H": [93], "H–P–N": [99, 104]}, "centre's_charge_e": {"intrinsic": 0.36, "Bader": 1.76}, "dipole_moment_D": 1.6, "highest_filled_level_eV": -7.28, "orbital_gap_eV": 6.81, "zero_point_energy_kJ_per_mol": 115.2, "entropy_at_298_K_J_per_mol_K": 259, "strongest_harmonic_infrared_bands_[cm⁻¹,km/mol]": [[473, 165], [1070, 35], [2327, 118], [2389, 77], [3698, 37]], "atoms_Å": "P 0.000 0.000 0.000; H 1.189 -0.262 -0.748; H -0.526 0.844 -1.013; N 0.485 1.194 1.113; H 0.613 0.856 2.052; H 1.197 1.861 0.861"}}, {"species": "PH2", "name": "phosphorus dihydride", "formula": "H2P", "spin": "doublet", "⟨S²⟩_in_ωB97M-V": 0.753, "starts_relaxed": {"by the learned potential": 8, "by DFT, until clearly higher": 3}, "in_PBE0-D3(BJ)": {"bonds_to_the_centre": [{"ligand": "H", "count": 2, "distances_Å": {"P–H": 1.423}, "bond_order": 1.0, "relaxed_force_constant_N_per_m": 329, "ligand's_intrinsic_charge_e": 0.01}], "angles_degrees": {"H–P–H": [91]}, "centre's_charge_e": {"intrinsic": -0.02, "Bader": 1.03}, "centre's_intrinsic_spin_population": 1.05, "dipole_moment_D": 0.58, "highest_filled_level_eV": -7.24, "orbital_gap_eV": 4.13, "zero_point_energy_kJ_per_mol": 35.3, "entropy_at_298_K_J_per_mol_K": 213, "strongest_harmonic_infrared_bands_[cm⁻¹,km/mol]": [[1116, 17], [2388, 48], [2398, 57]], "atoms_Å": "P 0.000 0.000 0.000; H -0.328 -0.285 1.355; H 1.155 -0.830 0.067"}}, {"species": "NH2", "name": "aminyl radical", "formula": "H2N", "smiles": "[NH2]", "spin": "doublet", "⟨S²⟩_in_ωB97M-V": 0.753}], "run_times": ["search over shapes, conformers and spins, with the learned potential OrbMol-v2, 3 runs (3 to 6 atoms): 6 to 13 s each on 4 vCPUs (AMD EPYC).", "PBE0-D3(BJ) relaxations and vibrations, in the DFT code, 3 runs (3 to 6 atoms): 11 to 21 s each on 4 vCPUs (AMD EPYC).", "single points in four functionals, with PBE0's charges and bond orders, in the DFT code, 3 runs (3 to 6 atoms): 11 to 23 s each on 4 vCPUs (AMD EPYC).", "CCSD(T) in a triple-zeta basis, and MP2 in a quadruple-zeta one, in the DFT code, 3 runs (3 to 6 atoms): 4 to 6 s each on 4 vCPUs (AMD EPYC).", "PBE0-D3(BJ) single points of the two unrelaxed fragments, in the DFT code (3 atoms): 7 s on 4 vCPUs (AMD EPYC)."]}